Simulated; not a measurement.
{"material": "MoO₃ on WSi₂N₄", "family": "stacked monolayers of unlike semiconductors", "design": {"first": "WSi2N4", "second": "MoO3"}, "what": "The band offsets of one monolayer on another. The barrier for an electron is the second sheet's conduction edge less the first's, and for a hole the first's valence edge less the second's. Where a sheet's two faces are of different elements, the one named last faces the other sheet. A polar sheet's free structure may be given either way up. No sheet's stability was tested. Structures are Cartesian, in Å.", "method": "The programs are VASP 6.6.1 (our patched build r9) and our DFT code, both without spin polarisation. Each free sheet is relaxed in r²SCAN+rVV10 in VASP, within its structure type, after a rough relaxation in PBEsol. Its band edges against the vacuum are from HSE06 in VASP, plus a shift by spin–orbit coupling. Its r²SCAN edges, which are given for comparison, are also VASP's, without the coupling. For WSi₂N₄, the spin–orbit shift is from r²SCAN in VASP. For MoO₃, the spin–orbit shift is from r²SCAN in VASP. A slightly strained common cell gives the spacing, the binding and the dipole that joining makes, which is added to the offsets. The stack is relaxed in r²SCAN+rVV10 in VASP, with no dipole correction, and then in our DFT code, with a dipole correction, to forces of 0.03 eV/Å. Its binding and dipole are from single points in r²SCAN+rVV10 in our DFT code, with a dipole correction and without spin–orbit coupling. The common cell stands for a twisted or incommensurate stack, on which the spacing and binding depend. The sheets' mixing of states and screening of each other are left out, as are excitons, and an alloy is one ordered cell. The check against measurements used only VASP, with spin–orbit shifts from r²SCAN, so the steps in our DFT code are untested against measurement.", "check_against_measurements": {"summary": "No barrier for electrons was scored against a measurement in this family. Five between dichalcogenides of Mo, W or Pt were missed by 0.07 eV on average (Baranowski 2017, Li 2021, Catanzaro 2023, Zhao 2024, Zhang 2025). The one that was found for another sheet, from MoS₂ into BN, is converted from two measurements for holes that disagree (Xing 2020, Huberich 2026), and the calculation is 1.3 eV under their mean. The barrier for holes failed its check, mostly through doubtful measurements that it missed by up to 2.8 eV, as from WSe₂ into SnS₂ (Zribi 2019). It was 0.4 to 0.5 eV too small into BN from three dichalcogenides (Ulstrup 2019, Sushko 2020, Magorrian 2022), and 0.4 too large from MoSe₂ into PbI₂ (Xiao 2020). From WS₂ into GaS it is 0.97 eV, against 0.58 for stoichiometric GaS and 0.92 for a sulphur-poor film (Lu 2021). The least change below is a guess from those misses. No binding energy was checked.", "properties": {"barrier for electrons": {"bar": "unchecked", "least_change_taken_as_resolved": "0.6 eV"}}, "failed": {"barrier for holes": "an error in a change of 1.12 eV, against a bar of 0.35 and 1.07 for predicting no change, mostly through three doubtful measurements among nine"}}, "caution": "Some of these results are doubtful; see the notes after them.", "first": {"name": "WSi2N4", "formula": "WSi2N4", "structure_type": "seven planes, like MoSi₂N₄", "edges_against_the_facing_vacuum_eV": {"r2SCAN": {"valence": -5.199, "conduction": -2.913}, "HSE06": {"valence": -5.583, "conduction": -2.824}, "HSE06_with_spin_orbit_shift": {"valence": -5.598, "conduction": -2.868}}, "edges_in_this_cell's_zone": ["Γ", "K"], "gap_eV": 2.73, "least_direct_gap_eV": 2.76, "vacuum_rise_from_far_to_facing_side_eV": 0.0, "before_relaxing": {"symbols": ["N", "Si", "N", "W", "N", "Si", "N"], "cell": [[2.9484, 0.0, 0.0], [-1.4742, 2.553389, 0.0], [0.0, 0.0, 21.318539]], "positions": [[1.4742, 0.85113, 7.0], [0.0, 1.70226, 7.643982], [0.0, 1.70226, 9.463982], [0.0, 0.0, 10.659269], [0.0, 1.70226, 11.854557], [0.0, 1.70226, 13.674557], [1.4742, 0.85113, 14.318539]]}, "relaxed": {"symbols": ["N", "Si", "N", "W", "N", "Si", "N"], "cell": [[2.895136, 0.0, 0.0], [-1.447568, 2.507261, 0.0], [0.0, 0.0, 20.969224]], "positions": [[1.447568, 0.835754, 7.0], [0.0, 1.671507, 7.492922], [0.0, 1.671507, 9.227917], [0.0, -0.0, 10.484612], [0.0, 1.671507, 11.741307], [0.0, 1.671507, 13.476302], [1.447568, 0.835754, 13.969224]]}}, "second": {"name": "MoO3", "formula": "MoO3", "structure_type": "a double layer of distorted octahedra, as in α-MoO₃", "edges_against_the_facing_vacuum_eV": {"r2SCAN": {"valence": -8.872, "conduction": -6.752}, "HSE06": {"valence": -9.577, "conduction": -6.537}, "HSE06_with_spin_orbit_shift": {"valence": -9.576, "conduction": -6.539}}, "edges_in_this_cell's_zone": ["1.18 Å⁻¹ from Γ", "Γ"], "gap_eV": 3.037, "least_direct_gap_eV": 4.009, "vacuum_rise_from_far_to_facing_side_eV": 0.0, "before_relaxing": {"symbols": ["Mo", "O", "Mo", "O", "O", "O", "O", "O"], "cell": [[3.697, 0.0, 0.0], [0.0, 3.962, 0.0], [0.0, 0.0, 20.131664]], "positions": [[2.77275, 0.33677, 8.661814], [0.92425, 0.007528, 9.180178], [0.92425, 3.62523, 11.46985], [2.77275, 2.064598, 8.844766], [2.77275, 3.954472, 10.951486], [2.77275, 0.137878, 7.0], [0.92425, 1.897402, 11.286898], [0.92425, 3.824122, 13.131664]]}, "relaxed": {"symbols": ["Mo", "O", "Mo", "O", "O", "O", "O", "O"], "cell": [[3.667456, 0.0, 0.0], [0.0, 3.869042, 0.0], [0.0, 0.0, 20.28206]], "positions": [[2.750592, 0.274775, 8.664203], [0.916864, -0.008938, 9.208297], [0.916864, 3.594267, 11.617857], [2.750592, 2.016158, 8.907347], [2.750592, 3.877981, 11.073763], [2.750592, 0.137894, 7.0], [0.916864, 1.852884, 11.374713], [0.916864, 3.731148, 13.28206]]}}, "alignment": null, "barriers_from_first_into_second_eV": null, "stack": {"principal_strains": [[0.0145, 0.0067], [-0.0066, -0.0139]], "spacing_A": 2.802, "rigid_binding_meV_per_A2": 18.59, "rise_of_second_sheet_by_the_dipole_eV": null, "before_relaxing": {"symbols": ["N", "Si", "N", "W", "N", "Si", "N", "N", "Si", "N", "W", "N", "Si", "N", "N", "Si", "N", "W", "N", "Si", "N", "N", "Si", "N", "W", "N", "Si", "N", "N", "Si", "N", "W", "N", "Si", "N", "N", "Si", "N", "W", "N", "Si", "N", "N", "Si", "N", "W", "N", "Si", "N", "N", "Si", "N", "W", "N", "Si", "N", "N", "Si", "N", "W", "N", "Si", "N", "N", "Si", "N", "W", "N", "Si", "N", "N", "Si", "N", "W", "N", "Si", "N", "N", "Si", "N", "W", "N", "Si", "N", "N", "Si", "N", "W", "N", "Si", "N", "N", "Si", "N", "W", "N", "Si", "N", "N", "Si", "N", "W", "N", "Si", "N", "Mo", "O", "Mo", "O", "O", "O", "O", "O", "Mo", "O", "Mo", "O", "O", "O", "O", "O", "Mo", "O", "Mo", "O", "O", "O", "O", "O", "Mo", "O", "Mo", "O", "O", "O", "O", "O", "Mo", "O", "Mo", "O", "O", "O", "O", "O", "Mo", "O", "Mo", "O", "O", "O", "O", "O", "Mo", "O", "Mo", "O", "O", "O", "O", "O", "Mo", "O", "Mo", "O", "O", "O", "O", "O"], "cell": [[10.550887, 0.0, 0.0], [-0.48659, 10.53966, 0.0], [0.0, 0.0, 30.095284]], "positions": [[1.966183, 8.197513, 7.0], [3.585806, 8.665943, 7.492922], [3.585806, 8.665943, 9.227917], [2.35942, 9.837016, 10.484612], [3.585806, 8.665943, 11.741307], [3.585806, 8.665943, 13.476302], [1.966183, 8.197513, 13.969224], [4.812192, 7.494869, 7.0], [6.431815, 7.963299, 7.492922], [6.431815, 7.963299, 9.227917], [5.205429, 9.134372, 10.484612], [6.431815, 7.963299, 11.741307], [6.431815, 7.963299, 13.476302], [4.812192, 7.494869, 13.969224], [7.658201, 6.792225, 7.0], [9.277824, 7.260655, 7.492922], [9.277824, 7.260655, 9.227917], [8.051438, 8.431728, 10.484612], [9.277824, 7.260655, 11.741307], [9.277824, 7.260655, 13.476302], [7.658201, 6.792225, 13.969224], [-0.046676, 6.089581, 7.0], [1.572946, 6.558011, 7.492922], [1.572946, 6.558011, 9.227917], [0.34656, 7.729084, 10.484612], [1.572946, 6.558011, 11.741307], [1.572946, 6.558011, 13.476302], [-0.046676, 6.089581, 13.969224], [2.799333, 5.386937, 7.0], [4.418955, 5.855367, 7.492922], [4.418955, 5.855367, 9.227917], [3.192569, 7.02644, 10.484612], [4.418955, 5.855367, 11.741307], [4.418955, 5.855367, 13.476302], [2.799333, 5.386937, 13.969224], [5.645342, 4.684293, 7.0], [7.264964, 5.152723, 7.492922], [7.264964, 5.152723, 9.227917], [6.038578, 6.323796, 10.484612], [7.264964, 5.152723, 11.741307], [7.264964, 5.152723, 13.476302], [5.645342, 4.684293, 13.969224], [8.491351, 3.981649, 7.0], [10.110974, 4.450079, 7.492922], [10.110974, 4.450079, 9.227917], [8.884588, 5.621152, 10.484612], [10.110974, 4.450079, 11.741307], [10.110974, 4.450079, 13.476302], [8.491351, 3.981649, 13.969224], [0.786473, 3.279005, 7.0], [2.406096, 3.747435, 7.492922], [2.406096, 3.747435, 9.227917], [1.17971, 4.918508, 10.484612], [2.406096, 3.747435, 11.741307], [2.406096, 3.747435, 13.476302], [0.786473, 3.279005, 13.969224], [3.632483, 2.576361, 7.0], [5.252105, 3.044791, 7.492922], [5.252105, 3.044791, 9.227917], [4.025719, 4.215864, 10.484612], [5.252105, 3.044791, 11.741307], [5.252105, 3.044791, 13.476302], [3.632483, 2.576361, 13.969224], [6.478492, 1.873717, 7.0], [8.098114, 2.342147, 7.492922], [8.098114, 2.342147, 9.227917], [6.871728, 3.51322, 10.484612], [8.098114, 2.342147, 11.741307], [8.098114, 2.342147, 13.476302], [6.478492, 1.873717, 13.969224], [9.324501, 1.171073, 7.0], [0.393236, 1.639503, 7.492922], [0.393236, 1.639503, 9.227917], [9.717737, 2.810576, 10.484612], [0.393236, 1.639503, 11.741307], [0.393236, 1.639503, 13.476302], [9.324501, 1.171073, 13.969224], [1.619623, 0.468429, 7.0], [3.239245, 0.936859, 7.492922], [3.239245, 0.936859, 9.227917], [2.012859, 2.107932, 10.484612], [3.239245, 0.936859, 11.741307], [3.239245, 0.936859, 13.476302], [1.619623, 0.468429, 13.969224], [3.979043, 10.305446, 7.0], [6.085255, 0.234215, 7.492922], [6.085255, 0.234215, 9.227917], [4.858869, 1.405288, 10.484612], [6.085255, 0.234215, 11.741307], [6.085255, 0.234215, 13.476302], [3.979043, 10.305446, 13.969224], [6.825052, 9.602802, 7.0], [8.444674, 10.071231, 7.492922], [8.444674, 10.071231, 9.227917], [7.704878, 0.702644, 10.484612], [8.444674, 10.071231, 11.741307], [8.444674, 10.071231, 13.476302], [6.825052, 9.602802, 13.969224], [9.671061, 8.900158, 7.0], [0.739797, 9.368587, 7.492922], [0.739797, 9.368587, 9.227917], [0.0, 0.0, 10.484612], [0.739797, 9.368587, 11.741307], [0.739797, 9.368587, 13.476302], [9.671061, 8.900158, 13.969224], [6.167135, 5.91143, 21.431081], [7.22283, 7.422104, 20.886987], [9.792606, 4.96823, 18.477427], [7.409075, 4.725505, 21.187937], [8.736912, 3.457556, 19.021521], [6.069512, 6.00465, 23.095284], [8.550666, 6.154156, 18.720571], [9.890229, 4.875011, 16.813224], [0.891691, 5.91143, 21.431081], [1.947386, 7.422104, 20.886987], [4.517163, 4.96823, 18.477427], [2.133631, 4.725505, 21.187937], [3.461468, 3.457556, 19.021521], [0.794069, 6.00465, 23.095284], [3.275223, 6.154156, 18.720571], [4.614785, 4.875011, 16.813224], [3.65106, 3.276515, 21.431081], [4.706756, 4.787188, 20.886987], [7.276532, 2.333315, 18.477427], [4.893, 2.090589, 21.187937], [6.220837, 0.822641, 19.021521], [3.553438, 3.369735, 23.095284], [6.034592, 3.519241, 18.720571], [7.374154, 2.240096, 16.813224], [6.410429, 0.6416, 21.431081], [7.466125, 2.152273, 20.886987], [9.549311, 10.23806, 18.477427], [7.16578, 9.995335, 21.187937], [8.493617, 8.727386, 19.021521], [6.312807, 0.734819, 23.095284], [8.793961, 0.884326, 18.720571], [9.646934, 10.144841, 16.813224], [8.926504, 3.276515, 21.431081], [9.982199, 4.787188, 20.886987], [2.001088, 2.333315, 18.477427], [10.168444, 2.090589, 21.187937], [0.945394, 0.822641, 19.021521], [8.828881, 3.369735, 23.095284], [0.759148, 3.519241, 18.720571], [2.098711, 2.240096, 16.813224], [1.134986, 0.6416, 21.431081], [2.190681, 2.152273, 20.886987], [4.273868, 10.23806, 18.477427], [1.890336, 9.995335, 21.187937], [3.218173, 8.727386, 19.021521], [1.037363, 0.734819, 23.095284], [3.518517, 0.884326, 18.720571], [4.37149, 10.144841, 16.813224], [3.407765, 8.546345, 21.431081], [4.463461, 10.057019, 20.886987], [7.033237, 7.603145, 18.477427], [4.649706, 7.36042, 21.187937], [5.977542, 6.092471, 19.021521], [3.310143, 8.639565, 23.095284], [5.791297, 8.789071, 18.720571], [7.13086, 7.509926, 16.813224], [8.683209, 8.546345, 21.431081], [9.738904, 10.057019, 20.886987], [1.757794, 7.603145, 18.477427], [9.925149, 7.36042, 21.187937], [0.702099, 6.092471, 19.021521], [8.585586, 8.639565, 23.095284], [0.515854, 8.789071, 18.720571], [1.855416, 7.509926, 16.813224]]}, "relaxed": {"symbols": ["N", "Si", "N", "W", "N", "Si", "N", "N", "Si", "N", "W", "N", "Si", "N", "N", "Si", "N", "W", "N", "Si", "N", "N", "Si", "N", "W", "N", "Si", "N", "N", "Si", "N", "W", "N", "Si", "N", "N", "Si", "N", "W", "N", "Si", "N", "N", "Si", "N", "W", "N", "Si", "N", "N", "Si", "N", "W", "N", "Si", "N", "N", "Si", "N", "W", "N", "Si", "N", "N", "Si", "N", "W", "N", "Si", "N", "N", "Si", "N", "W", "N", "Si", "N", "N", "Si", "N", "W", "N", "Si", "N", "N", "Si", "N", "W", "N", "Si", "N", "N", "Si", "N", "W", "N", "Si", "N", "N", "Si", "N", "W", "N", "Si", "N", "Mo", "O", "Mo", "O", "O", "O", "O", "O", "Mo", "O", "Mo", "O", "O", "O", "O", "O", "Mo", "O", "Mo", "O", "O", "O", "O", "O", "Mo", "O", "Mo", "O", "O", "O", "O", "O", "Mo", "O", "Mo", "O", "O", "O", "O", "O", "Mo", "O", "Mo", "O", "O", "O", "O", "O", "Mo", "O", "Mo", "O", "O", "O", "O", "O", "Mo", "O", "Mo", "O", "O", "O", "O", "O"], "cell": [[10.550887, 0.0, 0.0], [-0.48659, 10.53966, 0.0], [0.0, 0.0, 30.100476]], "positions": [[1.919572, 8.163888, 7.028849], [3.542032, 8.629879, 7.50884], [3.54611, 8.62594, 9.244617], [2.320363, 9.796587, 10.48244], [3.547938, 8.624357, 11.715547], [3.541626, 8.630712, 13.459755], [1.919838, 8.169621, 13.909944], [4.766069, 7.46106, 7.029274], [6.388213, 7.927023, 7.509837], [6.392288, 7.923156, 9.246305], [5.167363, 9.093139, 10.48308], [6.390739, 7.92453, 11.723568], [6.389524, 7.92617, 13.472634], [4.764825, 7.462137, 13.9359], [7.611821, 6.758566, 7.028725], [9.233961, 7.224629, 7.50909], [9.237768, 7.221535, 9.244988], [8.012214, 8.391155, 10.485082], [9.23909, 7.220943, 11.715608], [9.235057, 7.223808, 13.45916], [7.615267, 6.753396, 13.914645], [-0.093064, 6.055632, 7.029577], [1.529181, 6.521838, 7.509663], [1.533086, 6.517652, 9.245695], [0.308299, 7.68882, 10.482584], [1.534148, 6.518163, 11.719263], [1.530374, 6.524955, 13.465725], [-0.090985, 6.061585, 13.923499], [2.753179, 5.353258, 7.029735], [4.375402, 5.819181, 7.50991], [4.37942, 5.815374, 9.246365], [3.154138, 6.98496, 10.483339], [4.378152, 5.816726, 11.723489], [4.376118, 5.817982, 13.472353], [2.751587, 5.354084, 13.933676], [5.59901, 4.650736, 7.028739], [7.221241, 5.116602, 7.509166], [7.224948, 5.113064, 9.245013], [5.999757, 6.283058, 10.485205], [7.226814, 5.111183, 11.714835], [7.223332, 5.114607, 13.457803], [5.604359, 4.648195, 13.915655], [8.445325, 3.947786, 7.029945], [10.067326, 4.413844, 7.510771], [10.071426, 4.409679, 9.24715], [8.846568, 5.580141, 10.482787], [10.070359, 4.411588, 11.724161], [10.067092, 4.416268, 13.473758], [8.443436, 3.948749, 13.929689], [0.740188, 3.24539, 7.030377], [2.362302, 3.711508, 7.510604], [2.365639, 3.708353, 9.24702], [1.140569, 4.877625, 10.486013], [2.365874, 3.708242, 11.723252], [2.361858, 3.711458, 13.470935], [0.738898, 3.246413, 13.931634], [3.585858, 2.543121, 7.029006], [5.208248, 3.008834, 7.509026], [5.211454, 3.005263, 9.244951], [3.986587, 4.175566, 10.485039], [5.211788, 3.004249, 11.715859], [5.208737, 3.008159, 13.459647], [3.589109, 2.543423, 13.925077], [6.432461, 1.840225, 7.029466], [8.054535, 2.306001, 7.510635], [8.058928, 2.30219, 9.246976], [6.833025, 3.47163, 10.48274], [8.057021, 2.302829, 11.723587], [8.051767, 2.305711, 13.472825], [6.426165, 1.837713, 13.921336], [9.278177, 1.13739, 7.030295], [0.349254, 1.603632, 7.510992], [0.35224, 1.600821, 9.247406], [9.678511, 2.770243, 10.487441], [0.353175, 1.599905, 11.723464], [0.348504, 1.604399, 13.470779], [9.277105, 1.138654, 13.931803], [1.572771, 0.43527, 7.02915], [3.195165, 0.901099, 7.508892], [3.198172, 0.897987, 9.244913], [1.973109, 2.068124, 10.484861], [3.1969, 0.898894, 11.717142], [3.1937, 0.902392, 13.462028], [1.573017, 0.434727, 13.930009], [3.932642, 10.272104, 7.028784], [6.041588, 0.19817, 7.509445], [6.045951, 0.194487, 9.245409], [4.819523, 1.364058, 10.482537], [6.045903, 0.193135, 11.718355], [6.03873, 0.196886, 13.464326], [3.92752, 10.272425, 13.908455], [6.778815, 9.568998, 7.029616], [8.400817, 10.03514, 7.510477], [8.404259, 10.031871, 9.246896], [7.666288, 0.662113, 10.485524], [8.404092, 10.031887, 11.723213], [8.401058, 10.035392, 13.471022], [6.777932, 9.57053, 13.934127], [9.624373, 8.866736, 7.028942], [0.69572, 9.332769, 7.508916], [0.699113, 9.329965, 9.244912], [-0.526352, 10.499703, 10.484872], [0.698416, 9.331085, 11.717062], [0.694628, 9.334021, 13.461854], [9.624494, 8.862972, 13.923484], [6.210028, 5.997924, 21.399612], [7.287096, 7.489629, 20.840706], [9.905001, 4.981873, 18.388143], [7.467568, 4.795284, 21.130049], [8.801548, 3.525117, 18.969466], [6.126075, 6.077161, 23.060843], [8.624768, 6.204347, 18.595815], [9.995947, 4.870271, 16.720731], [0.932089, 5.99657, 21.399378], [2.001618, 7.496578, 20.839415], [4.620759, 4.993134, 18.397685], [2.190932, 4.795139, 21.12628], [3.531185, 3.514725, 18.953839], [0.851416, 6.073402, 23.061009], [3.350822, 6.201022, 18.70278], [4.640933, 4.960234, 16.725236], [3.691752, 3.362817, 21.397955], [4.767375, 4.855488, 20.83971], [7.397182, 2.354229, 18.389848], [4.952561, 2.161365, 21.136558], [6.284449, 0.901242, 18.967043], [3.601127, 3.446304, 23.058679], [6.116511, 3.575784, 18.599296], [7.51716, 2.273066, 16.722646], [6.454937, 0.730607, 21.39866], [7.521712, 2.229003, 20.839583], [9.661605, 10.261659, 18.387577], [7.225149, 10.066708, 21.126453], [8.566969, 8.788917, 18.95297], [6.373671, 0.807249, 23.060239], [8.873223, 0.933469, 18.665209], [9.721223, 10.221139, 16.715819], [8.968997, 3.3642, 21.400334], [10.033773, 4.863796, 20.839672], [2.110991, 2.353722, 18.385523], [10.228685, 2.162362, 21.132567], [1.011725, 0.887732, 18.955353], [8.884042, 3.445694, 23.06149], [0.842006, 3.571919, 18.662164], [2.157911, 2.297033, 16.713802], [1.177947, 0.728482, 21.395852], [2.25141, 2.221219, 20.834449], [4.397188, 10.254554, 18.408014], [1.949464, 10.065289, 21.126264], [3.281886, 8.792821, 18.960048], [1.094661, 0.80763, 23.057196], [3.597854, 0.933041, 18.604162], [4.534743, 10.155436, 16.744549], [3.449235, 8.634254, 21.398514], [4.517015, 10.134653, 20.838586], [7.138883, 7.632918, 18.398143], [4.709516, 7.432112, 21.134881], [6.041648, 6.158386, 18.953925], [3.363015, 8.717554, 23.059436], [5.875264, 8.844805, 18.710422], [7.165289, 7.617188, 16.725542], [8.726698, 8.635413, 21.398399], [9.799137, 10.128313, 20.834341], [1.873294, 7.611835, 18.405291], [9.986376, 7.432652, 21.136757], [0.753787, 6.158974, 18.968376], [8.640146, 8.722676, 23.059058], [0.598723, 8.841074, 18.605962], [1.969825, 7.478878, 16.741062]]}}, "notes_on_the_results": {"warnings": ["Whatever its alignment is said to be, the junction has next to no gap, by HSE06's or r²SCAN's edges or at the k-points of the strained stack. Electrons can then cross between the sheets, which the stack's coarse k-mesh counts badly, so the dipole, the barriers and the type of alignment are unreliable."], "why_null": "Values of alignment, barriers_from_first_into_second_eV and rise_of_second_sheet_by_the_dipole_eV that aren't known to be sound are left out."}, "run_times": ["relaxation in r²SCAN+rVV10, in our DFT code (169 atoms): 204 s on 16 vCPUs (Intel Xeon).", "single point in r²SCAN+rVV10, in our DFT code, 3 runs (64 to 169 atoms): 38 to 87 s each on 16 vCPUs (AMD EPYC, Intel Xeon)."]}